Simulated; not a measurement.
{"formula": "C26H28O4", "space_group": "P-1", "property": "spin–orbit splittings at the band edges", "method": {"name": "r²SCAN with spin–orbit coupling", "program": "dft", "known_error": "In our tests on 11 semiconductors with no atom heavier than tellurium, r²SCAN's split-off energies were typically 5% under the measured ones (in Carrier and Wei, arXiv:cond-mat/0403409), while its gaps are usually too narrow, and its spin splittings have had only one test against measurement (Sakano et al., arXiv:1205.3005)."}, "notes": ["The bands, and so the gap, were made self-consistent with spin–orbit coupling, with no atom moved.", "The crystal has an inversion, which with time reversal keeps every level twofold, so no band's spins are split.", "Coordinates of k are in the reciprocal axes of the conventional cell.", "The remaining notes are on the crystal's structure and ground state.", "In a crystal of molecules, the gap in r²SCAN+rVV10 was typically 35 to 45% narrower than by G₀W₀ in our tests."], "values": {"r²SCAN_gap_without_the_coupling_eV": 2.73, "r²SCAN_gap_with_the_coupling_eV": 2.73, "valence_top_at": "zone-boundary point k = (0, 0, 0.5)", "conduction_bottom_at": "near k = (−0.25, 0.25, 0.08)", "valence_spin_splitting_meV": 0, "valence_spin_splitting_coefficient_α_eV_Å": 0, "conduction_spin_splitting_meV": 0, "conduction_spin_splitting_coefficient_α_eV_Å": 0}, "structure": {"cell": {"a": 6.306, "b": 7.424, "c": 11.3, "alpha": 97.14, "beta": 97.16, "gamma": 99.9}, "sites": [["C", "2i", -0.0047, 0.1245, 0.3807], ["C", "2i", 0.0081, 0.6526, 0.096], ["C", "2i", 0.003, 0.2574, 0.4793], ["C", "2i", 0.011, 0.8029, 0.1913], ["C", "2i", 0.1841, 0.4524, 0.9568], ["C", "2i", 0.188, 0.9183, 0.2553], ["C", "2i", 0.1851, 0.0636, 0.3536], ["C", "2i", 0.1993, 0.3328, 0.5542], ["C", "2i", 0.2182, 0.6116, 0.0565], ["C", "2i", 0.2452, 0.8444, 0.9266], ["C", "2i", 0.2936, 0.4217, 0.2083], ["C", "2i", 0.3816, 0.1442, 0.4282], ["C", "2i", 0.3889, 0.2754, 0.5282], ["H", "2i", 0.1448, 0.6973, 0.5005], ["H", "2i", 0.099, 0.894, 0.949], ["H", "2i", 0.1499, 0.1827, 0.7882], ["H", "2i", 0.1592, 0.9344, 0.6756], ["H", "2i", 0.1537, 0.4362, 0.2548], ["H", "2i", 0.2028, 0.4348, 0.6324], ["H", "2i", 0.2008, 0.7427, 0.8444], ["H", "2i", 0.2518, 0.296, 0.1416], ["H", "2i", 0.3341, 0.4231, 0.9275], ["H", "2i", 0.3479, 0.8992, 0.2365], ["H", "2i", 0.3642, 0.9612, 0.9117], ["H", "2i", 0.4297, 0.4089, 0.274], ["H", "2i", 0.4577, 0.6681, 0.4137], ["H", "2i", 0.4708, 0.9019, 0.5916], ["O", "2i", 0.3467, 0.7694, 0.0234], ["O", "2i", 0.3646, 0.5807, 0.1555]], "relaxed_in": "r²SCAN+rVV10", "starting_structure": "a measured one from the Crystallography Open Database"}, "ground_state": {"method": "r²SCAN+rVV10", "program": "dft", "energy_above_hull_meV_per_atom": 219, "magnetic_order": "none"}, "notes_on_the_results": {"notes": ["Without the coupling, neither edge is a threefold level that lies clear of the other bands, so no split-off energy is given.", "The remaining notes are on the crystal's structure and ground state.", "Its volume ends 7% smaller than in the measured structure from which it began. The calculation leaves out thermal and zero-point expansion."]}, "run_times": {"this_property": ["r²SCAN single point, 2 runs (58 atoms): 10 s (18 k-points) and 28 s (90 k-points) on 16 vCPUs (Intel Xeon).", "r²SCAN single point with band energies, 3 runs (58 atoms, 18 k-points): from 11 s (bands at 15 k-points) to 66 s (bands at 111 k-points) on 16 vCPUs (Intel Xeon), summing to 1.7 min.", "r²SCAN+SOC single point with band energies (58 atoms, 18 k-points, with a search for the band edges over many further k-points): 45 s on 16 vCPUs (Intel Xeon).", "Together these used 49 vCPU-minutes."]}}